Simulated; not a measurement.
{"formula": "ReO3", "space_group": "Pm-3m", "property": "electric field gradients and quadrupole couplings", "method": {"name": "r²SCAN", "program": "dft", "known_error": "In our tests on 74 crystals, 83 quadrupole couplings of various elements lay typically 10% from the measured ones, and within 25% four times in five, though small ones can be far off."}, "notes": ["The gradients are for atoms at rest. Vzz is the tensor's principal value of largest size. A coupling is the size of eQVzz/h, for the isotope's tabulated quadrupole moment Q (Stone, IAEA, INDC(NDS)-0833, 2021).", "Spin–orbit coupling is left out, which can move the gradients at and beside Re. In our tests it moved some heavy elements' by next to nothing, and Bi's in Bi₂Se₃ by over half."], "values": {"sites": {"Re": {"Vzz_1e21_V_per_m2": 0.0}, "O": {"Vzz_1e21_V_per_m2": 4.8, "asymmetry": 0.0, "Vzz_axis": "along ⟨100⟩ (towards a neighbouring Re)", "isotope": "17O", "quadrupole_coupling_size_MHz": 2.97, "highest_NQR_line_MHz": 0.892}}}, "structure": {"cell": {"a": 3.746}, "sites": [["Re", "1a", 0, 0, 0], ["O", "3d", 0.5, 0, 0]], "relaxed_in": "r²SCAN", "starting_structure": "a calculated one from the Materials Project"}, "ground_state": {"method": "r²SCAN", "program": "dft", "energy_above_hull_meV_per_atom": 0, "magnetic_order": "none"}, "notes_on_the_results": {"notes": ["Among the atoms of O, Vzz lies along 3 different directions.", "By Löwdin's projections, O's p orbital along the axis of Vzz holds 1.55 electrons, and the two across it 1.64 each on average. These counts move charge from anions to cations, so they compare only between sites with like neighbours, and to about 0.03 electron. In our tests an imbalance of under 0.2 electron followed the gradient poorly.", "The remaining notes are on the crystal's structure and ground state.", "The crystal's relaxation began in space group Im-3 with 16 atoms in the primitive cell, and ended within 0.03 Å of the higher symmetry of space group Pm-3m."]}, "run_times": {"this_property": ["r²SCAN single point with electric field gradients (16 atoms, 864 k-points): 5 s on 16 vCPUs (AMD EPYC).", "r²SCAN single point with electric field gradients (16 atoms, 8×8×8 k-mesh): 8 s on 4 vCPUs (AMD EPYC).", "r²SCAN single point (16 atoms, 8×8×8 k-mesh): 14 s on 4 vCPUs (AMD EPYC).", "Together these used 2.8 vCPU-minutes."]}}